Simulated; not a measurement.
{"formula": "Sn4Sb2TeSe", "space_group": "Fmm2", "property": "electric field gradients and quadrupole couplings", "method": {"name": "r²SCAN+rVV10", "program": "dft", "known_error": "In our tests on 74 crystals, 83 quadrupole couplings of various elements lay typically 10% from the measured ones, and within 25% four times in five, though small ones can be far off."}, "notes": ["Spin–orbit coupling is left out, which can move the gradients at and beside Sn, Sb and Te. In our tests it moved some heavy elements' by next to nothing, and Bi's in Bi₂Se₃ by over half."], "caution": "Some of these results are doubtful; see the notes after them.", "values": {"sites": null}, "structure": {"cell": {"a": 8.636, "b": 12.304, "c": 8.707}, "sites": [["Sn", "8c", 0, 0.2449, 0], ["Sn", "8d", 0.2374, 0, 0.2359], ["Sb", "8b", 0.25, 0.25, 0.2539], ["Te", "4a", 0, 0, 0.501], ["Se", "4a", 0, 0, 0.016]], "relaxed_in": "r²SCAN+rVV10", "starting_structure": "a calculated one from the Alexandria database"}, "ground_state": {"method": "r²SCAN+rVV10", "program": "dft", "energy_above_hull_meV_per_atom": 37, "magnetic_order": "none"}, "notes_on_the_results": {"notes": ["The gradients are for atoms at rest. Vzz is the tensor's principal value of largest size, in 10²¹ V/m², and η its asymmetry. C_Q is the size of eQVzz/h, for ¹²¹Sb, which has spin 5/2 and Q = −543 mb (Stone, IAEA, INDC(NDS)-0833, 2021). A site's number counts its element's sites in the structure's order. None is given as a value, since a gradient at Sb didn't settle.", "The gradient at Sb didn't settle, since its Vzz of about +0.44 changes by 0.53 on a coarser mesh of k-points.", "Vzz at other sites: Sn1 +15.4, Sn2 −13.2, Te −3.64, Se +1.69.", "At another element's site that isn't called unsure, a coarser mesh of k-points may change the gradient by up to a quarter, or by 0.04 × 10²¹ V/m² where it is small."]}, "run_times": {"this_property": ["r²SCAN+rVV10 single point with electric field gradients, 2 runs (8 atoms): 25 s (864 k-points) and 44 s (2,025 k-points) on 16 vCPUs (AMD EPYC)."]}}